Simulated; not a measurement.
{"property": "capture of carriers at a defect's level", "host": "wurtzite ZnO", "formula": "ZnO", "space_group": "P6_3mc", "defect": "vanadium (V, which isn't a vacancy) on a site of Zn", "symbol": "V_Zn", "level": "(+2/+1)", "series": ["Capture at the levels of V_Zn in wurtzite ZnO", "Capture at the (+2/+1) level of V_Zn in wurtzite ZnO, alone and with a neighbouring defect", "Capture at the (+2/+1) level of defects on a site of Zn in wurtzite ZnO", "Capture at the (+2/+1) level of V on a cation's site, in several hosts"], "method": "Every value is calculated by DFT, and not measured, in our plane-wave PAW DFT code. Each is under its method's name: the screened hybrid HSE06; DD-r²SCAN, which is r²SCAN with a share of 1/ε∞ = 0.229 of unscreened exact exchange; the middle-range hybrid HISS; or plain r²SCAN, whose gap is too narrow. The cell has 140 sites, on r²SCAN's lattice, with one mean-value k-point and smooth cutoffs centred on 510 eV (HSE06 and HISS) and 540 eV (DD-r²SCAN and r²SCAN). Each charge's start came from a search of many sites, shapes and spins in r²SCAN and HSE06. HSE06 relaxed those starts. To find two states that a downhill path joins, one charge's structure is then given the other charge and relaxed. Each method relaxed both states at those spins, and followed each along the line through the minima, with closed shells kept unpolarised. Lower electronic states were searched for at both minima's structures, and not at the other points. The points take a looser SCF tolerance than the default, which moved a test's energy by under 0.2 meV. Where the carrier leaves its orbital on the defect, the difference of the two curves is extended as a straight line. Levels have Kumagai and Oba's correction (Phys. Rev. B 89, 195205), and count from that method's own band edges. The ions beyond the cell are added, as a second vibration that a point charge displaces, to the relaxation energies, Huang–Rhys factors, light, barriers and cross-sections. Cross-sections follow Alkauskas, Yan and Van de Walle (Phys. Rev. B 90, 075202), on each method's anharmonic curves. All take HSE06's electron–phonon coupling with the bands within 26 meV of the edge, uncorrected for the cell's charge, and a point charge's Sommerfeld factor at HSE06's harmonic mean mass. That analysis is by our own code. There is no spin–orbit coupling, dispersion term, vibrational entropy or narrowing of the gap by vibrations.", "lab_check": {"result": "This kind missed most of the marks that were set before it was compared with measurements. Only its levels passed. The figures are HSE06's, mostly for Si, Ge and GaN, and no gate oxide or silicon nitride was checked.", "levels": "Passed in HSE06 and DD-r²SCAN, and missed in the other two. 55 of 57 were found, and missed by 0.13 eV on average (10% of the gap), and by up to 0.67. DD-r²SCAN's missed by 0.13, HISS's by 0.18 and r²SCAN's by 0.28. Differences within a host missed by 0.14 eV, which is 90% of their mean size, though those over 0.2 eV had the right sign in 93% of pairs. The only three in oxides (Ga₂O₃ and ZnO) were all about 0.4 eV too shallow (34 to 71% of their depth). HSE06's gaps of GaN and AlN are 8% too narrow, and the other hybrids' 5 to 16% too wide. Oxides' gaps may be further off.", "relaxation_energies": "Missed. 20 were too large by 0.17 eV on average (53% of the measured mean), as an offset and not a factor, and the other hybrids' were larger still. In GaN about 0.07 eV of that comes from how the measured ones are defined. Changes within a host were good to 28%, and those over 0.1 eV had the right sign in 96% of pairs. Ten phonon energies were 37% too low, largely as they leave out the ions beyond the cell.", "light": "Missed. All 16 energies were too low, by 0.45 eV on average (17%; DD-r²SCAN's missed by 12% and HISS's by 11%) and by up to 1.3 in ZnO, though changes over 0.2 eV within a host all had the right sign. Ten widths in GaN were within 11% on average, but their order was unreliable.", "cross_sections": "Missed badly. 30 of 44 got a value. The 16 that release under three times their relaxation energy were off by a median factor of 10, and by up to 10⁵. The other 14 were off by a median factor of about 6,000, and by up to 10¹⁰ or more, nearly all too low, as were all 7 at attractive centres.", "barriers": "Missed. The cross-sections' own had a value for only 11, which missed by 0.02 eV on average, or as much as their size. Of the 16 classical barriers on the curves, 8 were under 0.1 eV, and the rest were 0.12 to 2.3 eV. So a high barrier or a small cross-section here doesn't show that the real capture is slow."}, "known_error": "A random sample, of 69 levels of 25 defects, was repeated in HSE06 in a cell about twice as large, at one k-point. In gaps over 2 eV the levels moved by 0.3% of the gap on average, the relaxation energies by 1.5% of their mean and the barriers by 5% of theirs. In narrower gaps those were 1.3%, 7% and 27%, the last mostly in a few cases. Cross-sections typically moved under twofold, but at worst by over 10⁵ (in Ge). By the later, fuller set of those repeats, about one in nine distances between the minima, and one in seven Huang–Rhys factors, moved by 10% or more. Searching 26 crossings in all coordinates changed their barriers by about 20% of their mean, and lowered 5 by over 0.1 eV. In a small cell, VASP's HSE06 repeated 172 sums of the two relaxation energies to 0.3% of their mean in the wider gaps, and to 0.5% in the narrower. In one more it ended in another electronic state, and was 55% higher. A barrier that rests on an extended curve is rough. Searching 47 defects again, with three times the random moves, found a state that was over 0.1 eV lower at 5 of their 154 stable charges (3%), all in oxides.", "definitions": "Q is the mass-weighted distance along the straight line from the higher charge's minimum (x = 0) to the lower's (x = 1). A charge's relaxation energy is its energy at the other's structure above its own minimum. Its phonon energy is from the cell's curvature along Q about that minimum, and its Huang–Rhys factor counts the phonons in its relaxation. A barrier on the curves is the least classical energy at which the two states meet, with the carrier at its band's edge. Tunnelling or a crossing off the line can make a real activation energy far lower, and a repulsive centre's field adds to it. Marcus's is (released − λ)²/4λ, for the mean relaxation energy λ, where the two are within twofold. A capture is inverted if it releases more than the final charge's relaxation energy. Light's energies are vertical ones, between the level and that band's edge. They're given where they lie in the gap and both charges keep the carrier on the defect, and don't show that it glows. A width is at half height, for a Gaussian. It takes one vibration along the line for all those in the cell, and so is narrower than they would give wherever soft and stiff ones both take part. A cross-section is for direct capture by many phonons alone, into one final structure, and is the coefficient over √(3kT/m), with the density-of-states mass. It leaves out capture through excited or hydrogen-like states, other vibrations, Auger capture and light, so a real one can be far larger. The carrier is taken to be in its band, though many oxides trap holes by themselves. A host's atom between the sites, with an empty site beside it, has sometimes just swung aside by about 1 Å, with its bonds whole. A small v is a vacancy.", "band_gap_eV": {"HSE06": 2.54, "DD-r²SCAN": 3.35, "HISS": 3.46, "r²SCAN": 1.26}, "level_above_valence_band_eV": {"HSE06": 1.4, "DD-r²SCAN": 1.58, "HISS": 1.49, "r²SCAN": 0.81}, "distance_between_the_minima_u½Å": {"HSE06": 1.65, "DD-r²SCAN": 1.69, "HISS": 1.73, "r²SCAN": 1.55}, "longest_move_of_an_atom_Å": {"HSE06": 0.12, "DD-r²SCAN": 0.12, "HISS": 0.12, "r²SCAN": 0.11}, "part_of_each_relaxation_energy_from_ions_beyond_the_cell_eV": 0.21, "states": [{"charge": 2, "net_spin_μB": 1, "structure_in_HSE06": "One V lies on a 4-fold site of Zn, with 4 O at 1.79 to 1.81 Å.", "relaxation_energy_eV": {"HSE06": 1.11, "DD-r²SCAN": 1.17, "HISS": 1.25, "r²SCAN": 0.92}, "phonon_energy_meV": {"HSE06": 55, "DD-r²SCAN": 56, "HISS": 57, "r²SCAN": 52}, "Huang_Rhys_factor": {"HSE06": 19.0, "DD-r²SCAN": 20.0, "HISS": 21.0, "r²SCAN": 17.0}}, {"charge": 1, "net_spin_μB": 2, "structure_in_HSE06": "One V lies on a 4-fold site of Zn, with 4 O at 1.90 to 1.92 Å.", "relaxation_is_a_rough_one_from_an_extended_curve_in": "r²SCAN", "relaxation_energy_eV": {"HSE06": 1.16, "DD-r²SCAN": 1.22, "HISS": 1.31, "r²SCAN": 0.91}, "phonon_energy_meV": {"HSE06": 53, "DD-r²SCAN": 53, "HISS": 54, "r²SCAN": 51}, "Huang_Rhys_factor": {"HSE06": 21.0, "DD-r²SCAN": 22.0, "HISS": 23.0, "r²SCAN": 17.0}}], "electron_capture": {"reaction": "V_Zn(+2) + e⁻ → V_Zn(+1)", "centre": "attractive", "energy_released_eV": {"HSE06": 1.14, "DD-r²SCAN": 1.77, "HISS": 1.97, "r²SCAN": 0.44}, "barrier_rests_on_an_extended_curve_in": "DD-r²SCAN and r²SCAN", "barrier_on_the_curves_eV": {"HSE06": 0.0, "DD-r²SCAN": 0.06, "HISS": 0.08, "r²SCAN": 0.06}, "Marcus's_barrier_eV": {"HSE06": 0.0, "DD-r²SCAN": 0.07, "HISS": 0.09, "r²SCAN": 0.06}, "emitted_light_eV": {"DD-r²SCAN": 0.55, "HISS": 0.66}, "absorbed_light_that_frees_the_carrier_eV": {"HSE06": 2.25, "DD-r²SCAN": 2.93, "HISS": 3.23}, "doubts_on_the_cross_section": "The coupling along the line is very weak, as it is where symmetry forbids it, so other vibrations, or a band just past the edge, may carry the capture. The coupling is that of one of several orbitals of nearly the same energy, so the carrier's own may differ. An attractive centre often captures much faster through its hydrogen-like states.", "direct_multiphonon_cross_section_at_300_K_cm²": {"HSE06": 3.8e-16, "DD-r²SCAN": 1e-16, "HISS": 6.5e-17, "r²SCAN": 3.8e-17}, "its_range_among_the_hybrids_in_decades": 0.8, "in_HSE06": {"coupling_eV_per_u½Å": 0.0029, "coupling_taken_at": "V_Zn(+1)", "Sommerfeld_factor_at_300_K": 18.0, "coefficient_at_300_K_cm³_per_s": 9e-09, "cross_section_cm²": {"150 K": 8.4e-16, "450 K": 2.3e-16}, "its_activation_energy_near_300_K_eV": -0.03}}, "hole_capture": {"reaction": "V_Zn(+1) + h⁺ → V_Zn(+2)", "centre": "repulsive", "energy_released_eV": {"HSE06": 1.4, "DD-r²SCAN": 1.58, "HISS": 1.49, "r²SCAN": 0.81}, "barrier_on_the_curves_eV": {"HSE06": 0.02, "DD-r²SCAN": 0.04, "HISS": 0.01, "r²SCAN": 0.0}, "Marcus's_barrier_eV": {"HSE06": 0.02, "DD-r²SCAN": 0.03, "HISS": 0.01, "r²SCAN": 0.0}, "emitted_light_eV": {"HSE06": 0.29, "DD-r²SCAN": 0.42, "HISS": 0.23}, "absorbed_light_that_frees_the_carrier_eV": {"DD-r²SCAN": 2.8, "HISS": 2.8}, "doubts_on_the_cross_section": "The coupling along the line is very weak, as it is where symmetry forbids it, so other vibrations, or a band just past the edge, may carry the capture.", "direct_multiphonon_cross_section_at_300_K_cm²": {"HSE06": 8.8e-21, "DD-r²SCAN": 5.7e-21, "HISS": 1.1e-20, "r²SCAN": 1.1e-20}, "its_range_among_the_hybrids_in_decades": 0.3, "in_HSE06": {"coupling_eV_per_u½Å": 0.0011, "coupling_taken_at": "V_Zn(+2)", "Sommerfeld_factor_at_300_K": 0.0015, "coefficient_at_300_K_cm³_per_s": 7.9e-14, "cross_section_cm²": {"150 K": 1.2e-21, "450 K": 2.2e-20}, "its_activation_energy_near_300_K_eV": 0.06}}, "agreement_between_methods": {"the_level_lies": {"in the gap's upper half": "HSE06 and r²SCAN", "in the gap's lower half": "DD-r²SCAN and HISS"}, "the_lower_barrier_on_the_curves_is": {"neither, within 0.05 eV or both too high": "HSE06 and DD-r²SCAN", "the hole's": "HISS and r²SCAN"}, "the_electron's_capture_is": {"not inverted": "HSE06 and r²SCAN", "inverted": "DD-r²SCAN and HISS"}, "the_hole's_capture_is": {"inverted": "HSE06, DD-r²SCAN and HISS", "not inverted": "r²SCAN"}, "range_of_λ_among_the_hybrids_as_percent_of_its_mean": 12}, "atoms_in_HSE06": {"orbital_that_takes_the_carrier": "By Löwdin's projections at x = 0.5 and one k-point, which can make like atoms differ, it has 76% on V1 (mostly d), and 0% on the half of the atoms that is furthest from the defect.", "bonds_and_near_distances_that_change_most_Å_from_+2_to_+1": ["Zn1–O1 2.168 → 2.039", "O1–V1 1.790 → 1.902", "O4–V1 1.810 → 1.920", "O2–Zn3 2.134 → 2.026", "Zn2–O3 2.134 → 2.026", "O2–V1 1.801 → 1.902"], "columns": "atom | place at x = 0, in Å from the defect's middle | move to x = 1, in Å | moments at x = 0 and 1, in μB | Bader charges likewise", "nearest_atoms": ["V1 | 0.00 0.00 0.00 | 0.00 0.01 -0.01 | 0.91 1.79 | 2.17 1.91", "O1 | 0.00 -1.71 -0.51 | 0.00 -0.09 -0.07 | 0.01 0.04 | -1.23 -1.31", "O2 | -1.46 0.89 -0.56 | -0.11 0.03 -0.02 | 0.02 0.04 | -1.24 -1.31", "O3 | 1.46 0.89 -0.57 | 0.11 0.03 -0.02 | 0.02 0.04 | -1.24 -1.31", "O4 | 0.00 -0.01 1.81 | 0.00 0.02 0.10 | 0.02 0.04 | -1.24 -1.31", "Zn1 | 0.00 -1.88 -2.67 | 0.00 0.00 0.06 | 0.00 0.01 | 1.31 1.31", "Zn2 | 3.29 -0.02 0.04 | -0.02 0.02 -0.01 | 0.00 0.01 | 1.31 1.31", "Zn3 | -3.29 -0.02 0.04 | 0.02 0.02 -0.01 | 0.00 0.01 | 1.31 1.31"]}, "curves_in_HSE06": {"columns": "x | Q in u½Å | the cell's energy in eV above its own minimum, of V_Zn(+2) | of V_Zn(+1). Brackets mark a point that the curve leaves out, as one charge's electrons are changing their state there or before it, and a dash one that wasn't obtained.", "points": ["-1.51 | -2.49 | 2.261 | –", "-1.13 | -1.86 | 1.415 | –", "-0.76 | -1.25 | 0.615 | –", "-0.38 | -0.63 | 0.151 | (1.367)", "0.00 | 0.00 | 0.000 | 0.948", "0.25 | 0.41 | 0.060 | 0.527", "0.50 | 0.83 | 0.236 | 0.232", "0.75 | 1.24 | 0.518 | 0.057", "1.00 | 1.65 | 0.900 | 0.000", "1.39 | 2.29 | 1.677 | 0.135", "1.82 | 3.01 | (2.493) | 0.594", "2.27 | 3.75 | – | 1.395", "2.74 | 4.53 | – | 2.596"]}, "host_crystal": {"primitive_cell_Å": ["3.2354 0.0000 0.0000", "-1.6177 2.8020 0.0000", "0.0000 0.0000 5.2115"], "supercell_matrix": [[2, 4, -1], [1, -3, -1], [-4, -3, -1]], "nearest_image_Å": 12.4, "means_over_directions_in_r²SCAN": {"optical_permittivity": 4.36, "static_permittivity": 9.08, "mean_longitudinal_optical_phonon_meV": 70}, "masses_of_one_band_and_valley_in_HSE06": {"electron": {"density_of_states": 0.25, "harmonic_mean": 0.25}, "hole": {"density_of_states": 1.7, "harmonic_mean": 0.7}}}, "run_times": ["HSE06 relaxation and search for lower electronic states in our DFT code, 3 runs (140 atoms): 21 to 34 s each on one H100.", "HSE06 in our DFT code: both charges' relaxations, the points of both curves, and the searches for lower electronic states (140 atoms): 208 s on one H100.", "HSE06 relaxation of the perfect supercell, and band edges in the primitive cell, in our DFT code (140 atoms): 13 s on one H200.", "HSE06 electron–phonon couplings with the band edges in our DFT code (140 atoms): 151 s on one H100.", "DD-r²SCAN in our DFT code: both charges' relaxations, the points of both curves, and the searches for lower electronic states (140 atoms): 251 s on one H100.", "DD-r²SCAN relaxation of the perfect supercell, and band edges in the primitive cell, in our DFT code (140 atoms): 17 s on one H200.", "HISS in our DFT code: both charges' relaxations, the points of both curves, and the searches for lower electronic states (140 atoms): 258 s on one H100.", "HISS relaxation of the perfect supercell, and band edges in the primitive cell, in our DFT code (140 atoms): 26 s on one H200.", "r²SCAN in our DFT code: both charges' relaxations, the points of both curves, and the searches for lower electronic states (140 atoms): 1,357 s on 32 vCPUs (AMD EPYC 9755).", "r²SCAN relaxation of the perfect supercell, and band edges in the primitive cell, in our DFT code (140 atoms): 12 s on 32 vCPUs (AMD EPYC)."]}